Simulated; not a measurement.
{"formula": "FeTe2O5Br", "space_group": "P2_1/c", "property": "the elastic constants, and the bulk, shear and Young's moduli, in a hybrid", "method": {"name": "small strains in a hybrid, starting from the crystal as relaxed in PBE0", "program": "dft", "run_in": "PBE0", "as_run": ["The DFT code strained the relaxed crystal in PBE0. Its stresses aren't corrected for its coarse k-mesh, since we make no such correction for a magnetic insulator."], "by_quantity": ["bulk modulus: PBE0, Hill's mean"], "in_general": "The crystal is strained slightly along each independent direction, in the hybrid that relaxed it and its own magnetic order. Each cell's atoms are relaxed on a coarse k-mesh, and r²SCAN's change of stress on a fine one corrects for that, except in a magnetic or correlated insulator, or where a strain nearly closes r²SCAN's gap. The moduli are Hill's means at 0 K. The DFT code relaxes the crystal and each strained cell's atoms, and gives the stresses. Our own scripts combine them and fit the constants."}, "notes": ["The DFT code strained the relaxed crystal in PBE0. Its stresses aren't corrected for its coarse k-mesh, since we make no such correction for a magnetic insulator."], "caution": "Some of these results are doubtful; see the notes after them.", "structure": {"cell": {"a": 13.573, "b": 6.622, "c": 14.502, "beta": 108.23}, "sites": [["Fe", "4e", 0.0604, 0.2026, 0.1451], ["Fe", "4e", 0.1166, 0.0025, 0.4763], ["Te", "4e", 0.1087, 0.6869, 0.2113], ["Te", "4e", 0.1928, 0.5161, 0.5194], ["Te", "4e", 0.2749, 0.2143, 0.3593], ["Te", "4e", 0.3603, 0.0306, 0.6351], ["Br", "4e", 0.38, 0.633, 0.7769], ["Br", "4e", 0.4329, 0.7188, 0.0429], ["O", "4e", 0.0068, 0.2359, 0.2506], ["O", "4e", 0.0357, 0.512, 0.1042], ["O", "4e", 0.0877, 0.7025, 0.451], ["O", "4e", 0.096, 0.5784, 0.6365], ["O", "4e", 0.111, 0.2144, 0.0216], ["O", "4e", 0.1853, 0.0206, 0.3814], ["O", "4e", 0.2033, 0.2286, 0.7285], ["O", "4e", 0.2056, 0.0528, 0.8942], ["O", "4e", 0.2275, 0.5867, 0.0905], ["O", "4e", 0.3322, 0.2349, 0.5447]], "relaxed_in": "PBE0", "starting_structure": "a measured one from the Crystallography Open Database"}, "values": {"bulk_modulus_in_GPa": 31, "shear_modulus_in_GPa": 17, "Young's_modulus_in_GPa": 43}, "notes_on_the_results": {"notes": ["Elastic constants in GPa (atoms relaxed under strains of about 1%, x along a and y in the plane of a and b): C₁₁ = 44.8, C₁₂ = 16.6, C₁₃ = 14.1, C₂₂ = 105, C₂₃ = 20.1, C₃₃ = 54.9, C₄₄ = 26.5, C₅₅ = 10.3, C₆₆ = 12.5, C₁₅ = 1.9, C₂₅ = −1.5, C₃₅ = −10.0, C₄₆ = −5.0.", "A polycrystal, by Hill's mean: bulk modulus 31.4 GPa, shear modulus 17.0 GPa, Young's modulus 43.3 GPa, Poisson's ratio 0.27. The crystal is so anisotropic that the mean is only a rough guide, since Reuss's and Voigt's bounds put the shear modulus between 14.0 and 20.1 GPa."]}, "run_times": {"this_calculation": ["PBE0 relaxation in a fixed cell for the elastic constants, 9 runs (72 atoms, 2 k-points, spin-polarised): from 1.9 min (5 steps) to 4.9 min (8 steps) on 32 vCPUs, summing to 22 min."]}}